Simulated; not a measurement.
{"material": "NbS on 4H-SiC(0001)", "family": "contacts to silicon carbide", "design": {"semiconductor": "4H-SiC", "face": "(0001)", "contact": "NbS"}, "name": "NbS on 4H-SiC(0001)", "semiconductor": "4H-SiC", "semiconductor_face": "(0001)", "contact": "NbS", "contact_structure": "relaxed from COD 1539266", "contact_space_group": "P6_3/mmc", "spin": "none, so any magnetic order is left out", "terminating_element": null, "segregated_element": null, "method": "Periodic cells of alternating semiconductor and contact, each with two interfaces and its own orientation of the contact, which takes the strain. The learned potential PET-MAD chose each cell's endings and arrangement. Our DFT code then relaxed all but the semiconductor's middle in r²SCAN (PAW, 480 eV). A barrier joins r²SCAN's Fermi level to the bulk's HSE06 band edges through the electrostatic potential in that middle, with spin–orbit coupling in the valence edge. It is the named face's, and the interface energy is the mean of that face's and the opposite one's. The interface energy is against the bulk semiconductor and the strained contact, whose strain energy is the learned potential's, at the chemical potentials given, which are in the middle of any range that is left free, and against the pure element for any added atoms. That with no reservoir has each cell at the potentials that favour it least, of those that the two crystals allow. A relaxation has settled once its forces are under 0.12 eV/Å and the next step promises under 0.03 eV, or once they are under 0.35 eV/Å and two steps have gained under 0.03 eV.", "check_against_measurements": {"summary": "This method failed its comparison with measurements on such contacts. Against 8 published barriers of cleanly laid or reacted contacts on bare 6H-SiC, it was 0.39 eV off (root mean square), and 0.18 eV too high on average. Seven more, on oxygen-covered 3C-SiC, were 0.71 eV too low. Over all 15, the difference between two contacts was 0.51 eV off, which is worse than the 0.41 eV of predicting none, and had the right sign in only 12 of 23 pairs that differ by 0.2 eV or more. Most compounds, and interface energies, are unchecked. The calculated gaps are 0.11 to 0.14 eV under the measured ones in Hara's thesis (Kyoto University). So these values are this method's, and aren't known to be a real contact's.", "properties": {}}, "notes": ["with one cell, the barrier is that of the arrangement found, and another search could give a different one", "on this polar face the barrier is rough, as the potential's slope in the semiconductor's middle is followed in a straight line to the face", "every interface is clean and at 0 K; the search lets the outer 3 to 4 Å of each crystal mix, which for a reactive metal can take up most or all of the contact, as that may be only 11 Å thick", "the search is short and can miss the lowest arrangement, and the barriers have no image lowering or band bending", "the k-mesh is shifted to leave out the zone's centre, so states at a band's very edge aren't sampled; a negative barrier means that the Fermi level lies in the band, and its size is rough", "VASP supplied the band edges' small steps from the k-mesh to the true extrema, and the spin–orbit shift", "the search could add or remove outer atoms, so the element that meets the contact needn't be the one that usually ends this face"], "caution": "Some of these results are doubtful; see the notes after them.", "electron_barrier_eV": -0.48, "hole_barrier_eV": 3.62, "hse06_band_gap_eV": 3.14, "interface_energy_J_per_m2": 1.63, "interface_energy_with_no_reservoir_J_per_m2": 1.97, "values_are": "means over the cells", "cells_without_a_result": 0, "barrier_standard_error_eV": 0.27, "barrier_standard_error_is": "from the 0.27 eV by which such a contact's cells usually scatter", "chemical_potentials_against_the_elements_eV": {"Si": -0.36, "C": -0.36, "Nb": -1.07, "S": -1.07}, "cells": [{"contact_face": "(0001)", "contact_strains_percent": [-6.7, -6.7], "area_angstrom2": 24.6, "formula": "C27Nb14S15Si27", "electron_barrier_eV": -0.48, "hole_barrier_eV": 3.62, "interface_energy_J_per_m2": 1.63, "rough_electron_barrier_at_the_opposite_face_eV": 1.65, "k_mesh": [6, 6, 1], "largest_force_eV_per_angstrom": 0.124, "relaxation_settled": true, "thickest_mixed_layer_angstrom": 0.0, "contact_atoms": 29, "contact_atoms_over_3.6_angstrom_from_the_semiconductors": 21, "structure_from_the_learned_potential": {"lattice_angstrom": [[0.0, 5.327, 0.0], [-4.614, -2.664, 0.0], [1.542, -0.878, 40.525]], "species": ["S", "S", "S", "Nb", "Nb", "C", "C", "C", "Si", "Si", "Si", "C", "C", "C", "Si", "Si", "Si", "C", "C", "C", "Si", "Si", "Si", "C", "C", "C", "Si", "Si", "Si", "C", "C", "C", "Si", "Si", "Si", "C", "C", "C", "Si", "Si", "Si", "C", "C", "C", "Si", "Si", "Si", "C", "C", "C", "Si", "Si", "Si", "C", "C", "C", "Si", "Si", "Si", "S", "S", "S", "Nb", "Nb", "Nb", "S", "S", "S", "Nb", "Nb", "Nb", "S", "S", "S", "Nb", "Nb", "Nb", "S", "S", "S", "Nb", "Nb", "Nb"], "cartesian_positions_angstrom": [[-1.54, 2.612, -13.682], [-3.036, 0.024, -13.681], [-0.046, 0.025, -13.68], [-4.617, 0.888, -12.011], [-3.078, 3.551, -12.012], [-4.562, 2.632, -10.387], [-1.541, 2.724, -10.388], [-3.132, -0.032, -10.388], [-1.539, -0.831, -9.76], [-3.027, 1.744, -9.759], [-0.053, 1.745, -9.759], [-1.539, -0.875, -7.874], [-0.014, 1.766, -7.874], [-3.062, 1.765, -7.874], [-3.076, 3.549, -7.248], [-4.614, 0.886, -7.248], [-1.538, 0.885, -7.218], [-1.538, 0.887, -5.339], [-3.076, -1.776, -5.357], [-4.614, 0.888, -5.357], [-4.612, -0.888, -4.722], [-1.539, 4.436, -4.722], [-3.078, 1.776, -4.722], [-4.614, -0.888, -2.836], [-1.538, 4.44, -2.836], [-3.076, 1.776, -2.836], [-3.076, 0.0, -2.205], [0.0, 0.0, -2.205], [-1.538, 2.664, -2.205], [-3.076, 0.0, -0.312], [0.0, 0.0, -0.312], [-1.538, 2.664, -0.312], [-4.614, -0.888, 0.312], [-1.538, 4.44, 0.312], [-3.076, 1.776, 0.312], [-4.614, -0.888, 2.199], [-1.538, 4.44, 2.199], [-3.076, 1.776, 2.199], [-1.538, 0.888, 2.83], [-3.076, -1.776, 2.83], [-4.614, 0.888, 2.83], [-1.538, 0.889, 4.74], [-3.076, -1.774, 4.74], [-4.613, 0.89, 4.74], [-4.614, -0.886, 5.34], [-1.538, 4.44, 5.34], [-3.075, 1.778, 5.34], [-3.074, 1.777, 7.258], [-4.612, -0.886, 7.258], [-1.536, 4.441, 7.257], [-4.612, 2.665, 7.853], [-1.537, 2.665, 7.853], [-3.074, 0.002, 7.853], [-4.613, 2.666, 9.793], [-1.537, 2.666, 9.793], [-3.075, 0.003, 9.793], [-4.613, -0.885, 10.354], [-3.075, 1.779, 10.354], [-1.537, 4.442, 10.354], [-4.614, -0.878, 12.566], [-3.076, 1.786, 12.566], [-1.538, 4.45, 12.566], [-3.077, 0.014, 14.206], [-1.54, 2.677, 14.206], [-4.615, -2.65, 14.206], [-3.075, 3.565, 16.119], [-4.613, 0.901, 16.119], [-1.538, 0.901, 16.119], [-3.075, 0.012, 17.877], [-4.613, -2.651, 17.875], [-1.538, 2.676, 17.877], [-1.536, 4.452, 19.696], [-3.076, 1.788, 19.696], [-4.613, -0.878, 19.696], [-3.075, 0.012, 21.494], [-4.613, -2.652, 21.494], [-1.537, 2.676, 21.494], [-3.07, 3.564, 23.275], [-4.612, 0.895, 23.274], [-1.539, 0.9, 23.274], [-3.076, 0.011, 25.1], [-4.613, -2.654, 25.097], [-1.537, 2.674, 25.101]]}, "structure_relaxed_in_r2scan": {"lattice_angstrom": [[0.0, 5.327, 0.0], [-4.614, -2.664, 0.0], [1.54, -0.878, 40.365]], "species": ["S", "S", "S", "Nb", "Nb", "C", "C", "C", "Si", "Si", "Si", "C", "C", "C", "Si", "Si", "Si", "C", "C", "C", "Si", "Si", "Si", "C", "C", "C", "Si", "Si", "Si", "C", "C", "C", "Si", "Si", "Si", "C", "C", "C", "Si", "Si", "Si", "C", "C", "C", "Si", "Si", "Si", "C", "C", "C", "Si", "Si", "Si", "C", "C", "C", "Si", "Si", "Si", "S", "S", "S", "Nb", "Nb", "Nb", "S", "S", "S", "Nb", "Nb", "Nb", "S", "S", "S", "Nb", "Nb", "Nb", "S", "S", "S", "Nb", "Nb", "Nb"], "cartesian_positions_angstrom": [[-1.542, 2.58, -13.647], [-3.007, 0.043, -13.648], [-0.075, 0.041, -13.645], [-4.617, 0.886, -12.034], [-3.077, 3.553, -12.034], [-4.564, 2.634, -10.385], [-1.539, 2.721, -10.384], [-3.127, -0.03, -10.384], [-1.539, -0.836, -9.776], [-3.032, 1.749, -9.777], [-0.047, 1.749, -9.776], [-1.538, -0.873, -7.87], [-0.014, 1.767, -7.869], [-3.062, 1.767, -7.869], [-3.076, 3.551, -7.263], [-4.614, 0.887, -7.263], [-1.538, 0.887, -7.231], [-1.539, 0.888, -5.334], [-3.076, -1.776, -5.352], [-4.614, 0.888, -5.352], [-4.613, -0.887, -4.734], [-1.539, 4.438, -4.734], [-3.078, 1.777, -4.734], [-4.614, -0.888, -2.836], [-1.538, 4.44, -2.836], [-3.076, 1.776, -2.836], [-3.076, 0.0, -2.205], [0.0, 0.0, -2.205], [-1.538, 2.664, -2.205], [-3.076, 0.0, -0.312], [0.0, 0.0, -0.312], [-1.538, 2.664, -0.312], [-4.614, -0.888, 0.312], [-1.538, 4.44, 0.312], [-3.076, 1.776, 0.312], [-4.614, -0.888, 2.199], [-1.538, 4.44, 2.199], [-3.076, 1.776, 2.199], [-1.538, 0.888, 2.83], [-3.076, -1.776, 2.83], [-4.614, 0.888, 2.83], [-1.537, 0.888, 4.736], [-3.075, -1.775, 4.736], [-4.613, 0.888, 4.736], [-4.612, -0.887, 5.349], [-1.537, 4.44, 5.349], [-3.075, 1.776, 5.349], [-3.074, 1.778, 7.25], [-4.611, -0.885, 7.25], [-1.535, 4.442, 7.25], [-4.611, 2.666, 7.872], [-1.536, 2.666, 7.872], [-3.073, 0.002, 7.872], [-4.609, 2.666, 9.782], [-1.533, 2.666, 9.781], [-3.071, 0.002, 9.781], [-4.609, -0.886, 10.388], [-3.07, 1.777, 10.388], [-1.533, 4.441, 10.388], [-4.614, -0.88, 12.55], [-3.08, 1.785, 12.55], [-1.539, 4.447, 12.55], [-3.074, 0.015, 14.23], [-1.544, 2.665, 14.23], [-4.631, -2.646, 14.241], [-3.073, 3.558, 16.071], [-4.611, 0.894, 16.071], [-1.533, 0.893, 16.072], [-3.067, 0.016, 17.84], [-4.61, -2.657, 17.844], [-1.541, 2.66, 17.84], [-1.539, 4.448, 19.637], [-3.078, 1.786, 19.641], [-4.614, -0.878, 19.637], [-3.074, 0.013, 21.422], [-4.624, -2.649, 21.415], [-1.541, 2.669, 21.422], [-3.059, 3.568, 23.193], [-4.612, 0.879, 23.193], [-1.554, 0.906, 23.201], [-3.081, 0.016, 24.98], [-4.613, -2.655, 24.932], [-1.546, 2.675, 24.98]]}}], "notes_on_the_results": {"notes": ["at electron barriers under 0.06 eV the Fermi level is inside r²SCAN's own conduction band, whose electrons may hold the barrier up", "the search could add or remove atoms at the chemical potentials given, as if from a reservoir, and the interface energy includes what that gained; had the two crystals been their only source, with pure elements left over, the same cells would give 1.97 J/m², or less if those elements reacted in turn"]}, "run_times": ["structure search with the learned potential PET-MAD, 2 runs (83 to 172 atoms): 489 to 906 s each on 16 vCPUs (AMD EPYC).", "r²SCAN relaxation in our DFT code (83 atoms): 119 s on 16 vCPUs (AMD EPYC).", "r²SCAN single point in our DFT code (83 atoms): 157 s on 16 vCPUs (AMD EPYC)."]}